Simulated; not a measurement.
{"material": "amorphous Zn₀.₆La₀.₄O₁.₂ on Si", "family": "amorphous insulators on silicon, germanium and other cubic channels", "design": {"channel": "Si", "host": "Zn", "guest": "La", "share": 0.4, "nitrogen": 0}, "what": "one periodic stack of amorphous Zn₀.₆La₀.₄O₁.₂ and Si(001), with two interfaces", "formula": "La22Zn33O82Si88", "method": "A stack is periodic, with two abrupt interfaces on Si(001), and has no native oxide, interlayer, hydrogen or fixed charge. The insulator has just enough extra anions to take the electrons of the faces' cut bonds. The insulator was melted and quenched between the faces by the learned potential PET-MAD, with every mass set to 25 u, under restraints that keep the channel whole, its back bonds free of anions, the anions apart and the film unpolarised. Then r²SCAN relaxed it for up to about eight steps at one k-point, with the channel's inner planes held, and lined up the two sides by the potentials at their atoms. The insulator's edges are medians over 6 cells of the glass alone, which PET-MAD quenched and r²SCAN relaxed. They are from PBE0 with 1/ε∞ of exact exchange, in one snapshot of PET-MAD's zero-point and 300 K vibrations. The channel's edges are HSE06's at r²SCAN's lattice, with the valence edge raised as spin–orbit coupling raises r²SCAN's. The code is our DFT code, but for the channel's lattice and spin–orbit shift and the glass's ε∞, which are VASP's.", "check_against_measurements": {"summary": "This method failed its check, against internal photoemission from one group on 12 channels and photoemission from seven groups on silicon. Between channels, a change in the insulator's conduction edge over the channel's valence edge was 0.68 eV off (root mean square), where 0.5 was allowed and predicting no change gives 0.70. A change of insulator was 0.69 eV off for electrons, against 0.64, and 0.87 for holes, against 0.92. Without silica, both were about twice as far off as predicting no change. Against internal photoemission, the conduction edges of insulators other than silica lay 0.5 eV too low on silicon, on average, and 0.5 eV too high on germanium. Barriers for holes were 0.7 eV too high on average, and Al₂O₃'s and HfO₂'s on silicon 0.9 to 2.3 eV too high. Nine of the alloy channels weren't compared, SiGe among them. The channel's gap, which the barrier for electrons subtracts, is unchecked, as are the density, the permittivity and the bonds.", "properties": {}}, "caveats": ["The potential feels no long-range field, and it sets where the ions near the interface end up, and so the interface's dipole. Melting eight pairs again in r²SCAN moved their mean barriers by up to 0.7 eV, and the standard errors leave that out.", "A stack has a gap if r²SCAN gives it over 0.3 eV at its one k-point. The others are averaged in, and the mean is unsound if they are the majority.", "By our own rule, a cell is partly crystallised if its cations' strongest Bragg peak is over half a perfect crystal's. Glassy ones have 0.15 to 0.4 of it, and some lie between.", "The hybrid's gaps of these glasses can miss those of real films by about 2 eV either way. Silica's is 9.9 eV against a measured 8.9 (Afanas'ev and Stesmans, 2000)."], "this_stack": {"electron_barrier_ev": 0.473, "hole_barrier_ev": 2.717, "r2scan_gap_at_one_k_point_ev": 1.113}, "mean_of_all_stacks": {"electron_barrier_ev": 0.856, "hole_barrier_ev": 2.334, "percent_with_a_gap": 70.0}, "partly_crystallised": false, "strongest_bragg_peak_of_the_cations": 0.151, "mean_atom_of_the_channel_faces": {"bonds_to_insulator_anions": 2.062, "bonds_to_insulator_cations": 0.062, "bonds_along_the_face": 0.0, "share_with_under_four_bonds": 0.0}, "largest_force_left_ev_angstrom": 0.242, "quench_ps": 15.0, "structure_from_learned_potential": {"lattice_angstrom": [[10.88, 0.0, 0.0], [0.0, 10.88, 0.0], [0.0, 0.0, 31.998]], "sites_fractional": [["Si", 0.0266, 0.0274, 0.4248], ["Si", 0.2317, 0.2358, 0.4212], ["Si", 0.9831, 0.4737, 0.4241], ["Si", 0.2742, 0.7764, 0.4274], ["Si", 0.4913, 0.9744, 0.4278], ["Si", 0.7716, 0.2699, 0.4256], ["Si", 0.5232, 0.5249, 0.426], ["Si", 0.7363, 0.7287, 0.4278], ["Si", 0.1228, 0.3732, 0.3797], ["Si", 0.3815, 0.1213, 0.385], ["Si", 0.1298, 0.8784, 0.3838], ["Si", 0.3757, 0.6284, 0.3847], ["Si", 0.628, 0.3781, 0.3838], ["Si", 0.8767, 0.1263, 0.3834], ["Si", 0.631, 0.8713, 0.3843], ["Si", 0.877, 0.6232, 0.3838], ["Si", 0.9979, 0.2484, 0.3387], ["Si", 0.2542, 0.0018, 0.3404], ["Si", 0.0018, 0.7512, 0.3416], ["Si", 0.2516, 0.5029, 0.3408], ["Si", 0.5014, 0.251, 0.3418], ["Si", 0.7509, 0.0001, 0.3413], ["Si", 0.5014, 0.7513, 0.3407], ["Si", 0.7512, 0.5016, 0.34], ["Si", 0.125, 0.125, 0.2975], ["Si", 0.375, 0.375, 0.2975], ["Si", 0.125, 0.625, 0.2975], ["Si", 0.375, 0.875, 0.2975], ["Si", 0.625, 0.125, 0.2975], ["Si", 0.875, 0.375, 0.2975], ["Si", 0.625, 0.625, 0.2975], ["Si", 0.875, 0.875, 0.2975], ["Si", 0.0, 0.0, 0.255], ["Si", 0.25, 0.25, 0.255], ["Si", 0.0, 0.5, 0.255], ["Si", 0.25, 0.75, 0.255], ["Si", 0.5, 0.0, 0.255], ["Si", 0.75, 0.25, 0.255], ["Si", 0.5, 0.5, 0.255], ["Si", 0.75, 0.75, 0.255], ["Si", 0.125, 0.375, 0.2125], ["Si", 0.375, 0.125, 0.2125], ["Si", 0.125, 0.875, 0.2125], ["Si", 0.375, 0.625, 0.2125], ["Si", 0.625, 0.375, 0.2125], ["Si", 0.875, 0.125, 0.2125], ["Si", 0.625, 0.875, 0.2125], ["Si", 0.875, 0.625, 0.2125], ["Si", 0.0, 0.25, 0.17], ["Si", 0.25, 0.0, 0.17], ["Si", 0.0, 0.75, 0.17], ["Si", 0.25, 0.5, 0.17], ["Si", 0.5, 0.25, 0.17], ["Si", 0.75, 0.0, 0.17], ["Si", 0.5, 0.75, 0.17], ["Si", 0.75, 0.5, 0.17], ["Si", 0.125, 0.125, 0.1275], ["Si", 0.375, 0.375, 0.1275], ["Si", 0.125, 0.625, 0.1275], ["Si", 0.375, 0.875, 0.1275], ["Si", 0.625, 0.125, 0.1275], ["Si", 0.875, 0.375, 0.1275], ["Si", 0.625, 0.625, 0.1275], ["Si", 0.875, 0.875, 0.1275], ["Si", 0.9983, 0.0012, 0.0859], ["Si", 0.2502, 0.2477, 0.0841], ["Si", 0.0061, 0.4948, 0.0845], ["Si", 0.2535, 0.7472, 0.0832], ["Si", 0.5046, 0.9949, 0.0831], ["Si", 0.7531, 0.2477, 0.0846], ["Si", 0.4965, 0.5057, 0.085], ["Si", 0.7486, 0.7527, 0.0853], ["Si", 0.1242, 0.3678, 0.039], ["Si", 0.3751, 0.1202, 0.0414], ["Si", 0.1222, 0.8751, 0.0444], ["Si", 0.3774, 0.6258, 0.037], ["Si", 0.6307, 0.3833, 0.0462], ["Si", 0.8732, 0.1183, 0.041], ["Si", 0.6213, 0.8629, 0.039], ["Si", 0.8811, 0.626, 0.0463], ["Si", 0.0129, 0.2219, 0.9971], ["Si", 0.2223, 0.0134, 0.0004], ["Si", 0.9865, 0.7607, 0.0027], ["Si", 0.2744, 0.4666, 0.9971], ["Si", 0.4975, 0.2672, 0.0066], ["Si", 0.7736, 0.9684, 0.9981], ["Si", 0.5185, 0.7121, 0.9848], ["Si", 0.745, 0.521, 0.004], ["Zn", 0.4987, 0.975, 0.756], ["Zn", 0.3533, 0.7067, 0.7645], ["La", 0.6364, 0.8412, 0.8273], ["O", 0.8332, 0.3545, 0.5358], ["Zn", 0.0779, 0.4438, 0.6746], ["O", 0.1112, 0.8753, 0.5474], ["O", 0.1696, 0.7691, 0.6321], ["O", 0.4095, 0.9031, 0.5641], ["O", 0.8262, 0.0733, 0.5509], ["Zn", 0.8416, 0.0542, 0.8061], ["O", 0.6295, 0.9924, 0.6213], ["Zn", 0.2693, 0.3246, 0.8782], ["Zn", 0.4319, 0.4524, 0.9316], ["O", 0.9327, 0.3565, 0.7856], ["O", 0.9227, 0.5551, 0.6678], ["O", 0.8961, 0.1082, 0.7501], ["O", 0.5039, 0.2746, 0.7873], ["O", 0.5715, 0.2115, 0.9674], ["Zn", 0.8389, 0.4002, 0.6701], ["O", 0.3855, 0.37, 0.5487], ["O", 0.5531, 0.1601, 0.5429], ["La", 0.0974, 0.1103, 0.8984], ["Zn", 0.461, 0.0755, 0.6773], ["La", 0.0338, 0.796, 0.8353], ["O", 0.8045, 0.465, 0.9612], ["La", 0.9997, 0.7559, 0.4918], ["O", 0.5994, 0.1475, 0.8822], ["Zn", 0.8164, 0.2367, 0.5777], ["O", 0.8358, 0.4411, 0.8711], ["O", 0.3953, 0.37, 0.9881], ["Zn", 0.4211, 0.0178, 0.5164], ["Zn", 0.1548, 0.8162, 0.9317], ["Zn", 0.6155, 0.5617, 0.741], ["O", 0.7783, 0.7784, 0.884], ["O", 0.5694, 0.4138, 0.8981], ["O", 0.88, 0.8599, 0.9851], ["O", 0.3653, 0.1168, 0.6295], ["O", 0.152, 0.4959, 0.6241], ["O", 0.3459, 0.077, 0.7377], ["O", 0.8532, 0.0359, 0.6565], ["O", 0.0164, 0.6088, 0.5437], ["O", 0.3016, 0.787, 0.713], ["O", 0.0817, 0.1474, 0.5987], ["O", 0.1443, 0.5437, 0.72], ["O", 0.2685, 0.7802, 0.8862], ["Zn", 0.7958, 0.9586, 0.5968], ["La", 0.3015, 0.6328, 0.6646], ["O", 0.4333, 0.5356, 0.7532], ["O", 0.6879, 0.4589, 0.7875], ["La", 0.5095, 0.4679, 0.827], ["O", 0.9433, 0.6288, 0.7825], ["O", 0.7942, 0.7715, 0.4715], ["La", 0.7083, 0.266, 0.7508], ["O", 0.4763, 0.9229, 0.8712], ["Zn", 0.4978, 0.0625, 0.5904], ["Zn", 0.697, 0.1288, 0.6571], ["Zn", 0.8502, 0.9018, 0.9171], ["O", 0.6492, 0.0533, 0.79], ["La", 0.6962, 0.5992, 0.908], ["Zn", 0.9965, 0.6476, 0.7167], ["O", 0.5497, 0.6617, 0.8581], ["Zn", 0.2442, 0.6247, 0.862], ["O", 0.6633, 0.7294, 0.7479], ["La", 0.048, 0.1182, 0.5244], ["O", 0.2898, 0.312, 0.4596], ["O", 0.7879, 0.7835, 0.6045], ["O", 0.5616, 0.9543, 0.7017], ["O", 0.6134, 0.5142, 0.5726], ["La", 0.7356, 0.2529, 0.9182], ["La", 0.2433, 0.3171, 0.602], ["Zn", 0.5559, 0.1555, 0.8276], ["Zn", 0.2272, 0.1096, 0.7842], ["O", 0.0446, 0.5273, 0.4663], ["O", 0.0537, 0.6972, 0.9625], ["La", 0.1248, 0.4877, 0.7931], ["O", 0.3014, 0.4646, 0.847], ["O", 0.9096, 0.8024, 0.7078], ["Zn", 0.9451, 0.9772, 0.7091], ["La", 0.3774, 0.3161, 0.7279], ["O", 0.3781, 0.8793, 0.4407], ["La", 0.6045, 0.3717, 0.5204], ["O", 0.1806, 0.0013, 0.8269], ["O", 0.7548, 0.2881, 0.63], ["O", 0.8588, 0.8786, 0.8049], ["O", 0.0888, 0.3239, 0.8726], ["O", 0.6288, 0.627, 0.438], ["Zn", 0.3131, 0.2467, 0.514], ["La", 0.684, 0.8107, 0.674], ["Zn", 0.4459, 0.7596, 0.9011], ["O", 0.6882, 0.4428, 0.7013], ["Zn", 0.241, 0.9447, 0.7127], ["Zn", 0.8412, 0.5057, 0.8108], ["O", 0.0228, 0.9091, 0.9013], ["La", 0.4662, 0.0452, 0.9292], ["O", 0.2579, 0.9513, 0.9557], ["O", 0.3603, 0.6516, 0.5475], ["O", 0.1209, 0.1191, 0.9847], ["O", 0.4365, 0.8478, 0.7916], ["O", 0.5692, 0.2182, 0.6935], ["O", 0.5166, 0.8363, 0.9558], ["Zn", 0.6878, 0.0891, 0.5085], ["La", 0.2087, 0.9656, 0.6103], ["Zn", 0.0159, 0.2399, 0.7457], ["O", 0.7524, 0.0221, 0.9504], ["O", 0.9827, 0.9758, 0.4698], ["O", 0.3737, 0.4064, 0.6614], ["O", 0.8854, 0.1367, 0.8586], ["O", 0.2632, 0.0894, 0.5291], ["O", 0.9663, 0.26, 0.9504], ["La", 0.0202, 0.481, 0.9225], ["O", 0.5283, 0.6626, 0.642], ["La", 0.5746, 0.4325, 0.6386], ["O", 0.2204, 0.729, 0.4723], ["Zn", 0.9822, 0.4407, 0.527], ["Zn", 0.9984, 0.1455, 0.6518], ["La", 0.9906, 0.6761, 0.6098], ["Zn", 0.9335, 0.2987, 0.843], ["Zn", 0.3263, 0.8991, 0.8371], ["O", 0.7073, 0.2203, 0.4677], ["O", 0.9866, 0.2948, 0.6868], ["O", 0.656, 0.6355, 0.9861], ["O", 0.1263, 0.1373, 0.4403], ["Zn", 0.8299, 0.7604, 0.7614], ["O", 0.1855, 0.2727, 0.765], ["O", 0.1317, 0.3363, 0.5335], ["O", 0.4657, 0.6229, 0.9446], ["Zn", 0.2685, 0.796, 0.5382], ["O", 0.3047, 0.1749, 0.9008], ["O", 0.4748, 0.481, 0.4715], ["O", 0.0622, 0.5995, 0.8665], ["La", 0.2672, 0.5122, 0.5019], ["O", 0.5468, 0.0062, 0.4743], ["O", 0.1095, 0.0207, 0.6839], ["O", 0.2391, 0.4788, 0.947], ["O", 0.8789, 0.3712, 0.4385], ["La", 0.5558, 0.7139, 0.5723], ["O", 0.2119, 0.6877, 0.8028]]}, "structure_after_r2scan": {"lattice_angstrom": [[10.88, 0.0, 0.0], [0.0, 10.88, 0.0], [0.0, 0.0, 31.998]], "sites_fractional": [["Si", 0.0246, 0.028, 0.4244], ["Si", 0.2365, 0.2345, 0.4229], ["Si", 0.9798, 0.4744, 0.4244], ["Si", 0.2689, 0.7722, 0.4271], ["Si", 0.483, 0.974, 0.4274], ["Si", 0.7706, 0.268, 0.4239], ["Si", 0.527, 0.5226, 0.4258], ["Si", 0.7342, 0.7292, 0.4263], ["Si", 0.1266, 0.3754, 0.3818], ["Si", 0.3803, 0.1213, 0.3844], ["Si", 0.1271, 0.8768, 0.3838], ["Si", 0.3776, 0.6279, 0.3852], ["Si", 0.628, 0.3777, 0.3829], ["Si", 0.8764, 0.1249, 0.3824], ["Si", 0.6262, 0.8712, 0.3846], ["Si", 0.8752, 0.6222, 0.3833], ["Si", 0.0004, 0.2502, 0.3393], ["Si", 0.2526, 0.0006, 0.3402], ["Si", 0.0004, 0.7499, 0.3412], ["Si", 0.2521, 0.5032, 0.3409], ["Si", 0.5012, 0.2505, 0.3411], ["Si", 0.7489, 0.999, 0.341], ["Si", 0.5006, 0.7506, 0.3404], ["Si", 0.7507, 0.5009, 0.3393], ["Si", 0.125, 0.125, 0.2975], ["Si", 0.375, 0.375, 0.2975], ["Si", 0.125, 0.625, 0.2975], ["Si", 0.375, 0.875, 0.2975], ["Si", 0.625, 0.125, 0.2975], ["Si", 0.875, 0.375, 0.2975], ["Si", 0.625, 0.625, 0.2975], ["Si", 0.875, 0.875, 0.2975], ["Si", 0.0, 0.0, 0.255], ["Si", 0.25, 0.25, 0.255], ["Si", 0.0, 0.5, 0.255], ["Si", 0.25, 0.75, 0.255], ["Si", 0.5, 0.0, 0.255], ["Si", 0.75, 0.25, 0.255], ["Si", 0.5, 0.5, 0.255], ["Si", 0.75, 0.75, 0.255], ["Si", 0.125, 0.375, 0.2125], ["Si", 0.375, 0.125, 0.2125], ["Si", 0.125, 0.875, 0.2125], ["Si", 0.375, 0.625, 0.2125], ["Si", 0.625, 0.375, 0.2125], ["Si", 0.875, 0.125, 0.2125], ["Si", 0.625, 0.875, 0.2125], ["Si", 0.875, 0.625, 0.2125], ["Si", 0.0, 0.25, 0.17], ["Si", 0.25, 0.0, 0.17], ["Si", 0.0, 0.75, 0.17], ["Si", 0.25, 0.5, 0.17], ["Si", 0.5, 0.25, 0.17], ["Si", 0.75, 0.0, 0.17], ["Si", 0.5, 0.75, 0.17], ["Si", 0.75, 0.5, 0.17], ["Si", 0.125, 0.125, 0.1275], ["Si", 0.375, 0.375, 0.1275], ["Si", 0.125, 0.625, 0.1275], ["Si", 0.375, 0.875, 0.1275], ["Si", 0.625, 0.125, 0.1275], ["Si", 0.875, 0.375, 0.1275], ["Si", 0.625, 0.625, 0.1275], ["Si", 0.875, 0.875, 0.1275], ["Si", 0.9965, 0.0024, 0.0859], ["Si", 0.2482, 0.2486, 0.0839], ["Si", 0.0039, 0.4964, 0.0848], ["Si", 0.2522, 0.7478, 0.0831], ["Si", 0.5025, 0.9959, 0.083], ["Si", 0.7504, 0.2502, 0.0846], ["Si", 0.4945, 0.5073, 0.0845], ["Si", 0.7464, 0.7546, 0.0854], ["Si", 0.1191, 0.3682, 0.0391], ["Si", 0.3712, 0.1198, 0.041], ["Si", 0.1187, 0.8744, 0.0443], ["Si", 0.3734, 0.6268, 0.036], ["Si", 0.6272, 0.384, 0.0451], ["Si", 0.8686, 0.1195, 0.0413], ["Si", 0.6172, 0.8636, 0.0386], ["Si", 0.8765, 0.6253, 0.0465], ["Si", 0.0068, 0.2232, 0.9977], ["Si", 0.2155, 0.0147, 0.0003], ["Si", 0.9798, 0.7615, 0.0029], ["Si", 0.2685, 0.4677, 0.9976], ["Si", 0.4912, 0.2685, 0.0059], ["Si", 0.7685, 0.9709, 0.9985], ["Si", 0.5154, 0.7196, 0.9859], ["Si", 0.7398, 0.5244, 0.003], ["Zn", 0.4702, 0.9824, 0.753], ["Zn", 0.3303, 0.7145, 0.7639], ["La", 0.6163, 0.8458, 0.8257], ["O", 0.8503, 0.3327, 0.5322], ["Zn", 0.0527, 0.4581, 0.6725], ["O", 0.0967, 0.8568, 0.5485], ["O", 0.1715, 0.7854, 0.6261], ["O", 0.3927, 0.9018, 0.5604], ["O", 0.7995, 0.0758, 0.5492], ["Zn", 0.824, 0.0623, 0.8044], ["O", 0.5974, 0.0206, 0.6193], ["Zn", 0.2544, 0.3253, 0.8761], ["Zn", 0.4206, 0.4595, 0.9313], ["O", 0.9172, 0.3647, 0.7851], ["O", 0.8994, 0.5712, 0.6666], ["O", 0.8759, 0.118, 0.7475], ["O", 0.4849, 0.2777, 0.7852], ["O", 0.5612, 0.2138, 0.9654], ["Zn", 0.8143, 0.4171, 0.6671], ["O", 0.3756, 0.3734, 0.5532], ["O", 0.532, 0.1792, 0.5377], ["La", 0.0825, 0.112, 0.8986], ["Zn", 0.4559, 0.0677, 0.6652], ["La", 0.0097, 0.8, 0.8364], ["O", 0.7974, 0.4693, 0.9595], ["La", 0.9948, 0.7646, 0.4904], ["O", 0.5877, 0.1489, 0.8794], ["Zn", 0.8359, 0.2318, 0.5809], ["O", 0.8187, 0.444, 0.8695], ["O", 0.3884, 0.3711, 0.9877], ["Zn", 0.366, 0.9817, 0.5069], ["Zn", 0.1447, 0.8189, 0.932], ["Zn", 0.5919, 0.5638, 0.7396], ["O", 0.7685, 0.7794, 0.8815], ["O", 0.553, 0.4169, 0.8958], ["O", 0.8736, 0.8609, 0.9855], ["O", 0.342, 0.1227, 0.6234], ["O", 0.1282, 0.5168, 0.6228], ["O", 0.3168, 0.0802, 0.7389], ["O", 0.83, 0.0495, 0.6538], ["O", 0.9551, 0.6268, 0.5446], ["O", 0.2629, 0.792, 0.7138], ["O", 0.0329, 0.1723, 0.593], ["O", 0.1212, 0.5523, 0.7186], ["O", 0.2576, 0.7792, 0.8868], ["Zn", 0.7627, 0.9692, 0.5957], ["La", 0.2832, 0.6434, 0.6646], ["O", 0.411, 0.5438, 0.7526], ["O", 0.6681, 0.4607, 0.7852], ["La", 0.4891, 0.4732, 0.8254], ["O", 0.9222, 0.6358, 0.7813], ["O", 0.7921, 0.7815, 0.4686], ["La", 0.6861, 0.2696, 0.7483], ["O", 0.4603, 0.9252, 0.87], ["Zn", 0.47, 0.0664, 0.5805], ["Zn", 0.6813, 0.1502, 0.6527], ["Zn", 0.8358, 0.8989, 0.9177], ["O", 0.627, 0.0581, 0.786], ["La", 0.6819, 0.6, 0.9067], ["Zn", 0.9743, 0.6564, 0.7169], ["O", 0.5348, 0.6654, 0.8564], ["Zn", 0.2254, 0.6269, 0.8617], ["O", 0.6454, 0.7308, 0.7475], ["La", 0.0261, 0.169, 0.5158], ["O", 0.2943, 0.2934, 0.4649], ["O", 0.7529, 0.7959, 0.6057], ["O", 0.5184, 0.9398, 0.698], ["O", 0.6132, 0.5188, 0.5705], ["La", 0.7242, 0.2541, 0.916], ["La", 0.2195, 0.3352, 0.5989], ["Zn", 0.5363, 0.1572, 0.8255], ["Zn", 0.2027, 0.1132, 0.7856], ["O", 0.034, 0.531, 0.4677], ["O", 0.044, 0.6981, 0.962], ["La", 0.1071, 0.4961, 0.7912], ["O", 0.2813, 0.4668, 0.8451], ["O", 0.8882, 0.8127, 0.7063], ["Zn", 0.9216, 0.9871, 0.706], ["La", 0.3564, 0.3083, 0.7257], ["O", 0.3648, 0.8837, 0.4436], ["La", 0.6245, 0.3742, 0.5199], ["O", 0.161, 0.0024, 0.8279], ["O", 0.7402, 0.3039, 0.6253], ["O", 0.8395, 0.8876, 0.8033], ["O", 0.074, 0.3248, 0.873], ["O", 0.6311, 0.6247, 0.4394], ["Zn", 0.3615, 0.2278, 0.5178], ["La", 0.6589, 0.8077, 0.6752], ["Zn", 0.4337, 0.7633, 0.9023], ["O", 0.6601, 0.4478, 0.6976], ["Zn", 0.2179, 0.955, 0.709], ["Zn", 0.8207, 0.5093, 0.8092], ["O", 0.0093, 0.9098, 0.9019], ["La", 0.4531, 0.049, 0.9278], ["O", 0.2495, 0.9536, 0.9551], ["O", 0.3516, 0.6391, 0.5498], ["O", 0.1142, 0.1202, 0.9847], ["O", 0.4163, 0.8538, 0.7902], ["O", 0.5497, 0.2149, 0.6909], ["O", 0.5066, 0.8425, 0.9555], ["Zn", 0.6668, 0.088, 0.5066], ["La", 0.18, 0.9881, 0.6027], ["Zn", 0.9957, 0.2511, 0.7443], ["O", 0.7456, 0.0237, 0.9507], ["O", 0.9802, 0.9875, 0.4706], ["O", 0.3478, 0.4101, 0.6604], ["O", 0.8683, 0.1428, 0.8568], ["O", 0.2412, 0.0979, 0.5294], ["O", 0.9577, 0.261, 0.9511], ["La", 0.0095, 0.4824, 0.9229], ["O", 0.5099, 0.6621, 0.6402], ["La", 0.5467, 0.4348, 0.6343], ["O", 0.214, 0.7162, 0.4702], ["Zn", 0.9678, 0.4627, 0.5256], ["Zn", 0.9772, 0.1587, 0.6512], ["La", 0.9739, 0.6955, 0.609], ["Zn", 0.9202, 0.3051, 0.8423], ["Zn", 0.3076, 0.899, 0.8372], ["O", 0.7046, 0.218, 0.4658], ["O", 0.9627, 0.3085, 0.6852], ["O", 0.6538, 0.6406, 0.9854], ["O", 0.1233, 0.1403, 0.4382], ["Zn", 0.8115, 0.7694, 0.7603], ["O", 0.165, 0.2763, 0.7642], ["O", 0.1205, 0.3659, 0.5328], ["O", 0.4656, 0.6272, 0.9441], ["Zn", 0.248, 0.7719, 0.5506], ["O", 0.2896, 0.1745, 0.898], ["O", 0.4831, 0.471, 0.4712], ["O", 0.0444, 0.6014, 0.866], ["La", 0.2721, 0.5002, 0.4995], ["O", 0.5267, 0.0085, 0.4752], ["O", 0.0864, 0.0293, 0.678], ["O", 0.2314, 0.483, 0.9475], ["O", 0.8796, 0.3666, 0.4388], ["La", 0.5482, 0.7162, 0.5706], ["O", 0.1919, 0.6944, 0.8034]]}, "definitions": "The barrier for holes is the channel's valence edge less the insulator's, and that for electrons is the insulator's conduction edge less the channel's. By our own rule, the glass's valence edge passes over one filled level for every 20 anions, which in oxides usually puts it 0.2 to 0.7 eV under the highest, and with nitrogen can put it further. Its conduction edge passes over up to as many empty levels that are spread over fewer than ten atoms.", "run_times": ["r²SCAN and HSE06 on the channel's crystal in our DFT code (8 atoms): 26 s on 16 vCPUs (Intel Xeon).", "melt, quench and vibrations of the glass with PET-MAD, 6 runs (110 atoms): 970 to 1,112 s each on 4 vCPUs (Intel Xeon).", "r²SCAN relaxation of the glass in our DFT code, 6 runs (110 atoms): 171 to 630 s each on 16 vCPUs (AMD EPYC, Intel Xeon).", "levels of the glass in our DFT code, once with HSE06 and twice with dielectric-dependent PBE0, 6 runs (110 atoms): 381 to 832 s each on 16 vCPUs (AMD EPYC).", "melt and quench of the insulator on the channel with PET-MAD, 10 runs (225 atoms): 616 to 3,151 s each on 16 vCPUs (AMD EPYC, Intel Xeon).", "r²SCAN relaxation of the stack in our DFT code, 10 runs (225 atoms): 190 to 814 s each on 16 vCPUs (AMD EPYC, Intel Xeon)."]}